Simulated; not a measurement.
{"formula": "Ba4Pt2Au", "space_group": "I-42d", "property": "orbital make-up of the electronic states", "method": {"name": "r²SCAN, with Löwdin's projections of the states", "program": "our DFT code", "known_error": "In our tests on 61 crystals, our DFT code and VASP agreed within 0.05 eV on a centre and 1 point on a share nine times in ten, but another choice of orbitals often changes a share by 10 to 60% of itself, and typically moves a centre by 0.1 eV, or by 0.3 for an early metal's d and 0.7 for a metal's p."}, "notes": ["Our DFT code projects the states on free atoms' orbitals, made orthogonal by Löwdin's method, and our own script averages over energy, so counts and shares are approximate.", "A shell's centre is the mean energy of the middle 80% of its filled states, over all its element's atoms, and its marks are the means around their 10% and 90% points. Its count includes its share of the bonds, so a formally empty shell has one too.", "Energies are from the Fermi level, and states are counted down to −12 eV, or −17 for Ba 5p. A shell may have gaps between its marks, so its centre is a mean and needn't be a level. Weight in a distant band can pull a mark far out, and the centre too.", "Densities of states are of both spins, and are converged to about 5%, except beside narrow peaks and in dips. Those at the Fermi level are averaged over about 0.1 eV, so beside a steep edge they take in its tail.", "The rest of the states lies in shells that aren't named, such as most elements' outer s, or in no orbital, as between the atoms. Most metals' empty p shells aren't projected on, so their neighbours' counts and shares take in part of that weight.", "The empty d shell of Ba is projected on for the shares, and not for the counts.", "The d shell of Ba is wide enough to take in part of the neighbours' states, so its weight at the Fermi level can be too high.", "These states are calculated without spin–orbit coupling, which would split Au 5d, Ba 5p and Pt 5d."], "values": {"filled_shells": {"Ba 5p": {"electrons_per_atom": 6.0, "centre_eV": -14.05, "lower_mark_eV": -14.4, "upper_mark_eV": -13.7}, "Pt 5d": {"electrons_per_atom": 9.5, "centre_eV": -2.64, "lower_mark_eV": -3.0, "upper_mark_eV": -2.4}, "Au 5d": {"electrons_per_atom": 9.8, "centre_eV": -4.7, "lower_mark_eV": -4.8, "upper_mark_eV": -4.6}}, "states_at_the_fermi_level_per_eV_per_atom": 0.54, "mean_states_per_eV_per_atom_in_ranges_from_the_fermi_level": {"−1.5 to 0 eV": 0.29, "−0.3 to 0 eV": 0.57, "0 to 0.3 eV": 0.47, "0 to 1.5 eV": 0.89}, "shares_at_the_fermi_level_percent": {"Ba 5d": 62, "Pt 5d": 4, "Au 5d": 1, "the rest": 33}, "states_at_the_fermi_level_per_eV_per_atom_of_its_element": {"Ba 5d": 0.58, "Pt 5d": 0.082, "Au 5d": 0.023}}, "structure": {"cell": {"a": 9.82, "c": 9.738}, "sites": [["Ba", "16e", 0.0667, 0.1818, 0.3181], ["Pt", "8d", 0.3702, 0.25, 0.125], ["Au", "4a", 0, 0, 0]], "relaxed_in": "r²SCAN", "starting_structure": "a calculated one from the Alexandria database"}, "ground_state": {"method": "r²SCAN", "program": "our DFT code", "energy_above_hull_meV_per_atom": 11, "magnetic_order": "none"}, "notes_on_the_results": {"notes": ["Within 1.5 eV of the Fermi level the density of states, per eV and atom and averaged over about 0.1 eV, is highest (1.49) at +1.05 eV. Unaveraged, it is under 0.002, as in a gap or a very light band, from about −2.33 to −0.68 eV."]}, "run_times": {"this_property": ["Our DFT code, r²SCAN single point with density of states, 2 runs (14 atoms, 5×5×5 k-mesh, 10×10×10 k-mesh for the density of states): 91 to 94 s each on 16 vCPUs (AMD EPYC).", "Of these, the runs added for the analysis of the shells (methods run: r²SCAN) used 25 vCPU-minutes.", "Of these, the runs added for the analysis of the Fermi level (methods run: r²SCAN) used 24 vCPU-minutes.", "A calculation may also rest on runs that weren't added for it."]}}